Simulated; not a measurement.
{"formula": "La6ZnGa", "space_group": "I4/mmm", "property": "electric field gradients and quadrupole couplings", "method": {"name": "r²SCAN", "program": "dft", "known_error": "These runs use the DFT code's usual PAW data, as the ground state did."}, "notes": ["The gradients are for atoms at rest. Vzz is the tensor's principal value of largest size. A coupling is the size of eQVzz/h, for the isotope's tabulated quadrupole moment Q (Stone, IAEA, INDC(NDS)-0833, 2021). A site's number counts its element's sites in the structure's order.", "The gradients are those of the magnetic state, whose order, uneven filling of the orbitals or slight distortion can give a site a gradient or an asymmetry that the structure's symmetry forbids. Where it makes a site's atoms differ, the largest is given. An NQR line leaves out the hyperfine field of that order, which would split it.", "The remaining notes are on the crystal's structure and ground state.", "r²SCAN can give a metal moments that are too large, or that the real one lacks, and can choose the wrong order."], "caution": "Some of these results are doubtful; see the notes after them.", "values": {"sites": {"La1": {"Vzz_1e21_V_per_m2": 2.91, "asymmetry": 0.0, "isotope": "139La", "quadrupole_coupling_size_MHz": 14.5, "highest_NQR_line_MHz": 3.11}, "La2": {"Vzz_1e21_V_per_m2": 6.97, "asymmetry": 0.38, "isotope": "139La", "quadrupole_coupling_size_MHz": 34.7, "highest_NQR_line_MHz": 7.33}, "Zn": {"Vzz_1e21_V_per_m2": -2.64, "asymmetry": 0.0, "isotope": "67Zn", "quadrupole_coupling_size_MHz": 7.79, "highest_NQR_line_MHz": 2.34}, "Ga": {"Vzz_1e21_V_per_m2": -1.96, "asymmetry": 0.0, "Vzz_axis": "along c", "isotope": "69Ga", "quadrupole_coupling_size_MHz": 8.12, "highest_NQR_line_MHz": 4.06}}}, "structure": {"cell": {"a": 5.456, "c": 17.526}, "sites": [["La", "4e", 0, 0, 0.2513], ["La", "8g", 0, 0.5, 0.0998], ["Zn", "2a", 0, 0, 0], ["Ga", "2b", 0, 0, 0.5]], "relaxed_in": "r²SCAN", "starting_structure": "a calculated one from the Alexandria database"}, "ground_state": {"method": "r²SCAN", "program": "dft", "energy_above_hull_meV_per_atom": null, "magnetic_order": "antiferromagnetic"}, "notes_on_the_results": {"notes": ["By Löwdin's projections in the DFT code, Ga's p orbital along the axis of Vzz holds 0.83 electrons, and the two across it 0.76 each on average. These counts move charge from anions to cations, so they compare only between sites with like neighbours, and to about 0.03 electron. In our tests an imbalance of under 0.2 electron followed the gradient poorly.", "At La1, La2 and Zn, a coarser mesh of k-points may change the gradient by up to a quarter, or by 0.04 × 10²¹ V/m² where it is small.", "The remaining notes are on the crystal's structure and ground state.", "We don't give the energy above the hull, which is in doubt."]}, "run_times": {"this_property": ["r²SCAN single point with electric field gradients (16 atoms, 392 k-points, spin-polarised): 1.8 min on 16 vCPUs (Intel Xeon).", "r²SCAN single point with electric field gradients on a coarser k-mesh as a check (16 atoms, 243 k-points, spin-polarised): 3.2 min on 4 vCPUs (Intel Xeon).", "r²SCAN single point, 2 runs (16 atoms, 243 k-points, spin-polarised): 56 to 65 s each on 16 vCPUs (AMD EPYC).", "Together these used 73 vCPU-minutes."]}}